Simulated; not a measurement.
{"material": "amorphous SiO₂/largely crystalline HfO₂ with an oxide layer of 50% Ce and 50% Cs, at 3.6×10¹⁴ cations/cm²", "family": "thinner and thicker dipole layers between amorphous silica and largely crystalline hafnia", "design": {"dopant": "Ce", "codopant": "Cs", "share": 50, "cations": 4}, "added_cations_1e14_per_cm2": {"Ce": 1.81, "Cs": 1.81}, "method": "Learned potentials made this structure. NEP89 quenched the two films, and PET-MAD relaxed them, and then, with every mass set to 25 u, melted the middle of the stack at 5000 K, held it at 3200 K for 4.5 ps, cooled it to 1400 K in 9 ps and then to 100 K, and relaxed it. r²SCAN at 500 eV (PAW, Γ point, dipole correction) then relaxed it for up to 12 steps, towards 0.12 eV/Å. Atoms tagged 0 stayed where the potentials put them, and those tagged 2 moved as one body. The undoped stacks' and crystalline oxides' values were calculated beforehand in the DFT code, with the same PAW files. A threshold shift is the vacuum step of a blank, which is the same stack with a layer of HfO₂, less this stack's. The blank's layer has as many cations as this one. What HSE06 adds to the blank is taken from a blank with eight. No cell was tested for whether bonds still join the silica to the hafnia.", "check_against_measurements": "At this dose the method failed its check. With La, Al and Y, mean shifts from the blank were 0.165 V off, where predicting no shift gives 0.166, though the three came out in the measured order. From the stack with no layer, which wasn't the check's zero, they were 0.05 V off. The measured values were interpolated or scaled from other doses, and the other elements and quantities are unchecked at this one. No measured shift was compared for Ce. No measured shift was compared for Cs.", "limits": "There is no silicon channel, gate metal or fixed charge, and the layer was put at the interface by hand. The potentials have no explicit long-range electrostatics. PET-MAD's energies favour large dipoles more than r²SCAN's do, so it probably exaggerates differences between layers. The slab's free faces can set its gap. The melt's height is fixed by an assumed volume for each oxide, which the added thickness mostly repeats.", "note": "This is one small glass. Its step scatters from glass to glass by 0.6 to 1.2 V, depending on the layer, so only the mean of many is a prediction. A state's shares are as the DFT code divides it among the atoms, and another division would give other shares.", "zero_of_the_shifts": "The blank only adds HfO₂ to HfO₂, which should shift nothing, yet its vacuum step lies 0.21 ± 0.05 V from that of the stack with no layer, for an unknown cause. So the zero of these shifts is unsure by about that much, and those from the blank were mostly more negative than the measured ones.", "threshold_shift_of_all_cells_V": {"mean": -0.886, "standard_error": 0.075, "cells": 119, "mean_from_the_stack_with_no_layer": -0.658}, "r2SCAN": {"vacuum_step_hafnia_less_silica_eV": -0.535, "slab_gap_eV": 1.374, "highest_filled_state_shares": {"O": 0.92, "Si": 0.05, "Hf": 0.0, "Ce": 0.0, "Cs": 0.03}, "lowest_empty_state_shares": {"O": 0.04, "Si": 0.0, "Hf": 0.0, "Ce": 0.96, "Cs": 0.0}, "threshold_shift_V": -1.94, "largest_force_left_eV_per_angstrom": 0.073, "dopants": {"Ce": {"effective_coordination_number": 4.11, "oxygen_bond_angstrom": 2.17, "share_of_its_oxygens_on_Si": 0.12, "share_of_its_oxygens_on_Hf": 0.88}, "Cs": {"effective_coordination_number": 6.85, "oxygen_bond_angstrom": 3.151, "share_of_its_oxygens_on_Si": 0.53, "share_of_its_oxygens_on_Hf": 0.53}}, "Si_O_Si_bridges": 46, "oxygens_on_one_Si": 4, "O_O_bonds": 0}, "structure_from_the_learned_potentials": {"cell_angstrom": [10.5, 10.5, 28.0], "elements": "O O O O O O Si Si Si O O O Si O Si Si Si Si O O O O O Si O O O Si O O Si O O O Si O O O Si O O Si O O O O O Si Si O Si O O O O O Si O O Si O Si O Si Si Si O O Si O O O O Hf Hf O Hf Hf O O Hf O O O Hf O O O O O O O Hf O Hf O O O O O Hf Hf O O O Hf Hf Hf O Hf O Hf O O O Hf O Hf O O O O O Hf O O O O O Hf O O Hf O Hf O O O Hf O O Hf Hf O O O O O Ce Cs Ce Cs O", "tags": "110011000000110100011000011101011011011011000001000010111000010101010111122221121222212121222121212221222112111121121212212111122212111111112212111111111", "positions_angstrom": [[0.477, 5.755, 12.065], [2.9, 5.617, 10.664], [2.245, 6.961, 5.878], [9.739, 0.756, 5.091], [0.515, 1.304, 10.946], [6.629, 10.16, 10.313], [4.377, 3.445, 6.659], [8.325, 4.834, 6.439], [2.793, 5.748, 6.806], [3.972, 4.904, 6.027], [1.731, 2.239, 8.729], [9.006, 8.667, 5.419], [4.198, 10.371, 14.143], [3.795, 1.233, 17.108], [6.05, 4.673, 8.667], [7.806, 0.658, 10.77], [5.438, 9.182, 6.495], [8.047, 7.608, 6.216], [8.058, 1.578, 6.862], [2.434, 4.683, 13.264], [4.009, 7.891, 10.574], [2.16, 9.079, 7.628], [0.265, 2.458, 6.668], [9.608, 6.411, 8.45], [4.755, 3.789, 8.219], [7.036, 3.949, 9.725], [2.517, 7.28, 12.666], [10.04, 0.159, 10.427], [3.973, 8.956, 5.82], [6.362, 4.428, 12.317], [6.451, 1.424, 6.74], [7.269, 2.0, 11.453], [0.69, 3.878, 10.374], [10.213, 9.863, 7.298], [10.094, 4.889, 11.003], [8.894, 4.068, 11.661], [1.187, 9.284, 5.221], [5.421, 5.965, 9.451], [3.472, 0.769, 11.434], [9.506, 5.06, 7.552], [9.476, 5.99, 9.985], [2.141, 5.751, 12.128], [5.422, 9.258, 8.138], [1.712, 4.614, 7.278], [3.032, 2.526, 6.545], [6.487, 8.022, 6.089], [5.645, 2.652, 6.027], [3.898, 6.487, 9.677], [9.346, 2.083, 6.002], [3.34, 6.514, 8.118], [2.411, 8.58, 6.092], [6.914, 4.845, 7.286], [8.95, 10.261, 11.614], [8.411, 7.38, 7.825], [0.399, 9.473, 9.751], [8.872, 0.883, 9.521], [1.432, 2.455, 10.295], [0.404, 7.352, 8.222], [8.251, 6.157, 5.502], [1.647, 2.975, 7.3], [6.047, 0.08, 5.936], [3.382, 8.479, 11.975], [5.942, 1.275, 8.272], [7.29, 3.666, 11.335], [10.173, 9.781, 5.677], [5.518, 0.002, 9.182], [8.738, 3.546, 5.518], [4.24, 0.434, 10.051], [0.667, 8.96, 8.242], [2.772, 2.208, 11.179], [4.366, 8.867, 13.281], [4.269, 0.909, 12.847], [1.954, 5.972, 15.76], [2.08, 4.463, 21.377], [9.077, 4.457, 21.383], [0.328, 0.322, 21.085], [0.334, 7.046, 22.478], [7.428, 8.048, 18.664], [5.527, 1.645, 18.869], [7.331, 5.572, 21.098], [8.998, 0.326, 17.611], [7.331, 0.323, 21.092], [5.583, 5.903, 22.909], [0.313, 3.043, 20.894], [3.83, 1.794, 22.478], [3.826, 6.596, 17.51], [2.078, 0.654, 22.895], [0.381, 9.74, 17.166], [5.577, 3.091, 22.862], [2.214, 9.427, 19.27], [2.088, 8.346, 22.841], [3.847, 8.296, 20.889], [0.324, 1.795, 22.477], [7.416, 9.416, 17.221], [3.838, 7.049, 22.477], [0.393, 4.404, 17.322], [9.084, 8.344, 22.855], [1.788, 6.968, 18.772], [2.084, 5.907, 22.901], [2.072, 3.093, 22.844], [5.584, 9.708, 21.373], [0.437, 8.444, 18.765], [9.08, 0.648, 22.903], [3.833, 0.323, 21.083], [5.588, 8.345, 22.853], [7.228, 2.794, 18.747], [5.594, 0.157, 17.268], [5.583, 4.458, 21.386], [7.284, 6.627, 17.164], [3.747, 2.618, 18.723], [2.055, 4.088, 19.312], [5.607, 5.496, 17.611], [5.575, 0.648, 22.9], [9.011, 1.664, 19.119], [2.768, 10.261, 14.927], [7.327, 1.795, 22.485], [5.559, 9.498, 19.154], [9.079, 9.708, 21.376], [4.225, 8.999, 16.979], [9.086, 5.901, 22.907], [3.838, 3.044, 20.896], [5.423, 0.094, 15.14], [3.835, 5.57, 21.093], [1.828, 0.867, 16.546], [1.747, 2.494, 15.354], [3.859, 4.091, 17.361], [5.638, 4.211, 19.257], [9.071, 3.092, 22.86], [7.326, 3.041, 20.9], [2.082, 9.712, 21.369], [9.095, 9.478, 19.238], [0.33, 5.569, 21.092], [3.9, 8.196, 18.805], [1.872, 1.708, 18.513], [0.198, 2.861, 18.728], [9.001, 4.237, 19.127], [9.449, 5.207, 15.336], [5.158, 6.204, 15.428], [2.206, 5.35, 17.718], [5.682, 6.962, 19.042], [0.328, 8.294, 20.892], [7.336, 7.048, 22.484], [8.895, 5.349, 17.284], [7.337, 8.293, 20.894], [7.205, 4.129, 17.191], [9.406, 7.065, 18.354], [2.609, 9.874, 11.66], [7.322, 1.409, 17.148], [3.65, 7.432, 15.385], [7.493, 6.931, 13.393], [0.778, 4.263, 14.849], [5.003, 3.286, 14.491], [10.342, 1.73, 16.948]]}, "structure_after_r2SCAN": {"cell_angstrom": [10.5, 10.5, 28.0], "elements": "O O O O O O Si Si Si O O O Si O Si Si Si Si O O O O O Si O O O Si O O Si O O O Si O O O Si O O Si O O O O O Si Si O Si O O O O O Si O O Si O Si O Si Si Si O O Si O O O O Hf Hf O Hf Hf O O Hf O O O Hf O O O O O O O Hf O Hf O O O O O Hf Hf O O O Hf Hf Hf O Hf O Hf O O O Hf O Hf O O O O O Hf O O O O O Hf O O Hf O Hf O O O Hf O O Hf Hf O O O O O Ce Cs Ce Cs O", "tags": "110011000000110100011000011101011011011011000001000010111000010101010111122221121222212121222121212221222112111121121212212111122212111111112212111111111", "positions_angstrom": [[0.572, 5.766, 12.019], [2.954, 5.612, 10.568], [2.245, 6.961, 5.878], [9.739, 0.756, 5.091], [0.47, 1.332, 10.93], [6.557, 10.223, 10.356], [4.377, 3.445, 6.659], [8.325, 4.834, 6.439], [2.793, 5.748, 6.806], [3.972, 4.904, 6.027], [1.731, 2.239, 8.729], [9.006, 8.667, 5.419], [4.484, 10.263, 13.914], [4.156, 1.073, 16.812], [6.05, 4.673, 8.667], [7.77, 0.692, 10.787], [5.438, 9.182, 6.495], [8.047, 7.608, 6.216], [8.058, 1.578, 6.862], [2.615, 4.585, 13.044], [4.027, 7.925, 10.44], [2.16, 9.079, 7.628], [0.265, 2.458, 6.668], [9.608, 6.411, 8.45], [4.755, 3.789, 8.219], [7.066, 3.934, 9.682], [2.636, 7.248, 12.588], [10.0, 0.175, 10.415], [3.973, 8.956, 5.82], [6.451, 4.568, 12.224], [6.451, 1.424, 6.74], [7.287, 2.056, 11.473], [0.746, 3.892, 10.354], [10.213, 9.863, 7.298], [10.154, 4.901, 10.987], [8.961, 4.06, 11.618], [1.187, 9.284, 5.221], [5.469, 5.991, 9.412], [3.484, 0.728, 11.357], [9.506, 5.06, 7.552], [9.505, 6.003, 9.989], [2.236, 5.734, 12.032], [5.422, 9.258, 8.138], [1.712, 4.614, 7.278], [3.032, 2.526, 6.545], [6.487, 8.022, 6.089], [5.645, 2.652, 6.027], [3.946, 6.501, 9.623], [9.346, 2.083, 6.002], [3.34, 6.514, 8.118], [2.411, 8.58, 6.092], [6.914, 4.845, 7.286], [8.922, 10.295, 11.613], [8.411, 7.38, 7.825], [0.375, 9.495, 9.742], [8.821, 0.886, 9.514], [1.437, 2.446, 10.29], [0.404, 7.352, 8.222], [8.251, 6.157, 5.502], [1.647, 2.975, 7.3], [6.047, 0.08, 5.936], [3.46, 8.459, 11.868], [5.942, 1.275, 8.272], [7.349, 3.717, 11.293], [10.173, 9.781, 5.677], [5.494, 0.007, 9.165], [8.738, 3.546, 5.518], [4.137, 0.408, 9.915], [0.667, 8.96, 8.242], [2.762, 2.165, 11.178], [4.598, 8.785, 13.033], [4.45, 0.838, 12.655], [2.289, 5.836, 15.445], [2.455, 4.326, 21.01], [9.452, 4.32, 21.016], [0.703, 0.185, 20.718], [0.708, 6.91, 22.111], [7.797, 7.926, 18.304], [5.907, 1.511, 18.528], [7.706, 5.436, 20.731], [9.357, 0.199, 17.243], [7.706, 0.186, 20.725], [5.957, 5.766, 22.542], [0.687, 2.907, 20.527], [4.204, 1.657, 22.111], [4.182, 6.446, 17.192], [2.453, 0.517, 22.528], [0.734, 9.614, 16.814], [5.952, 2.954, 22.495], [2.587, 9.298, 18.886], [2.463, 8.21, 22.474], [4.222, 8.159, 20.523], [0.699, 1.658, 22.11], [7.784, 9.282, 16.851], [4.213, 6.912, 22.11], [0.75, 4.266, 16.981], [9.459, 8.207, 22.488], [2.14, 6.841, 18.394], [2.459, 5.77, 22.534], [2.446, 2.957, 22.477], [5.958, 9.572, 21.006], [0.799, 8.315, 18.416], [9.455, 0.512, 22.536], [4.207, 0.186, 20.716], [5.963, 8.208, 22.486], [7.595, 2.665, 18.392], [5.967, 0.035, 16.95], [5.958, 4.321, 21.019], [7.656, 6.508, 16.803], [4.123, 2.488, 18.381], [2.423, 3.945, 18.952], [5.978, 5.375, 17.259], [5.949, 0.512, 22.534], [9.38, 1.525, 18.755], [3.071, 10.099, 14.698], [7.702, 1.658, 22.118], [5.929, 9.361, 18.784], [9.454, 9.571, 21.009], [4.611, 8.826, 16.61], [9.461, 5.764, 22.54], [4.212, 2.908, 20.53], [5.769, -0.013, 14.819], [4.21, 5.434, 20.726], [2.167, 0.713, 16.277], [2.176, 2.343, 15.072], [4.222, 3.953, 17.009], [5.999, 4.069, 18.891], [9.445, 2.955, 22.494], [7.7, 2.905, 20.533], [2.456, 9.576, 21.003], [9.456, 9.351, 18.866], [0.704, 5.433, 20.725], [4.264, 8.058, 18.454], [2.225, 1.571, 18.2], [0.556, 2.722, 18.388], [9.371, 4.103, 18.774], [9.772, 5.061, 15.019], [5.508, 6.051, 15.124], [2.572, 5.208, 17.38], [6.059, 6.833, 18.683], [0.702, 8.157, 20.525], [7.71, 6.912, 22.117], [9.252, 5.227, 16.964], [7.712, 8.156, 20.528], [7.576, 4.004, 16.841], [9.775, 6.942, 17.999], [2.629, 9.839, 11.646], [7.682, 1.285, 16.787], [3.972, 7.269, 15.085], [7.868, 6.913, 13.411], [1.074, 4.033, 14.618], [5.323, 3.135, 14.3], [10.699, 1.62, 16.58]]}, "run_times": ["melt and quench of 2 cells with the learned potential PET-MAD, 64 runs (153 atoms): 3,071 to 5,132 s each on 4 vCPUs (AMD EPYC, Intel Xeon).", "r²SCAN relaxation, 125 runs (153 atoms): 310 to 4,930 s each on 16 vCPUs (AMD EPYC, Intel Xeon).", "HSE06 single point, 4 runs (153 atoms): 398 to 984 s each on 16 vCPUs (AMD EPYC, Intel Xeon).", "r²SCAN relaxation, with no result as it passed its time limit: 21,604 s on 16 vCPUs (AMD EPYC)."]}